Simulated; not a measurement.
{"material": "amorphous Ti₅₅Ta₄₅ oxide", "nominal_atomic_percent": {"O": 68.99, "Ta": 13.95, "Ti": 17.05}, "how_its_cells_were_made": "The learned potential PET-MAD-S 1.6 cooled 6 melts of about 100 atoms (starting temperature 3800 to 4300 K) at 84 to 95 K/ps, with its pressure corrected to DFT's, to 45% of their starting temperature, and then to 300 K in a few ps. VASP, in r²SCAN+rVV10 without spin, then relaxed each glass's atoms and volume at 0 K. Springs kept the hot anions from pairing. So fast a quench leaves more disorder than a real glass has, and the composition may really crystallise or unmix.", "cell": "Number 3 of 6. One cell's values scatter about the glass's.", "atoms_in_the_cell": {"O": 69, "Ta": 14, "Ti": 17}, "structure": {"method": "A learned potential's quench, last relaxed in r²SCAN+rVV10 by our DFT code.", "cubic_cell_side_angstrom": 10.953, "positions_angstrom": {"O": [[8.62, 4.52, 9.44], [1.38, 6.35, 10.82], [2.75, 6.73, 2.1], [2.66, 2.84, 9.23], [4.63, 4.21, 2.62], [9.5, 10.17, 8.61], [2.23, 7.69, 4.78], [5.85, 5.99, 7.83], [5.97, 5.7, 10.57], [1.85, 9.48, 1.4], [9.61, 9.37, 4.87], [8.96, 5.07, 6.61], [8.67, 5.86, 0.94], [2.64, 4.79, 4.24], [9.87, 1.64, 10.27], [5.77, 10.58, 9.89], [1.38, 3.61, 2.5], [5.12, 7.34, 3.21], [7.79, 3.07, 4.84], [0.33, 8.24, 2.99], [5.98, 10.56, 1.69], [0.2, 5.97, 2.09], [7.08, 9.32, 3.69], [5.22, 3.72, 5.18], [10.9, 8.04, 8.94], [0.42, 9.32, 6.66], [3.39, 9.85, 3.45], [0.56, 5.01, 8.5], [2.01, 7.1, 7.33], [5.04, 8.33, 10.48], [5.02, 0.2, 7.68], [3.1, 4.05, 0.49], [2.6, 8.74, 9.66], [2.69, 10.21, 7.7], [9.02, 7.69, 6.86], [0.63, 1.06, 8.2], [7.03, 7.88, 1.38], [0.83, 4.3, 5.79], [6.52, 2.11, 2.64], [9.76, 2.84, 7.44], [3.49, 5.71, 9.38], [8.74, 0.54, 3.35], [7.05, 6.94, 5.27], [4.16, 6.52, 5.59], [7.1, 5.26, 3.06], [6.03, 0.64, 4.88], [0.79, 10.57, 4.15], [10.4, 8.28, 0.53], [0.03, 6.84, 5.41], [5.37, 2.82, 7.96], [8.23, 9.92, 10.88], [5.37, 2.25, 10.57], [7.69, 1.39, 8.62], [9.64, 4.85, 4.3], [4.88, 8.3, 7.97], [4.98, 8.94, 5.53], [3.02, 2.05, 6.53], [3.1, 4.73, 7.03], [8.08, 7.45, 9.63], [9.51, 0.52, 6.34], [0.56, 1.02, 1.75], [0.64, 3.6, 10.82], [2.36, 1.63, 3.92], [7.39, 9.79, 6.79], [9.58, 3.45, 1.89], [3.29, 1.18, 1.39], [3.4, 0.58, 9.73], [8.92, 7.02, 3.51], [10.65, 2.24, 4.59]], "Ta": [[4.15, 9.66, 9.1], [1.84, 4.82, 9.9], [1.13, 7.7, 1.36], [6.25, 3.72, 3.6], [2.43, 1.19, 8.1], [9.59, 1.17, 8.52], [2.91, 4.85, 2.29], [9.45, 8.67, 9.97], [2.03, 5.8, 5.88], [6.9, 0.3, 3.26], [7.04, 7.46, 3.26], [0.55, 8.66, 4.77], [6.49, 9.39, 0.35], [2.14, 0.19, 2.51]], "Ti": [[4.28, 3.42, 6.68], [4.99, 6.62, 9.35], [9.25, 9.44, 6.73], [9.1, 6.53, 5.37], [10.69, 2.47, 0.91], [9.81, 4.53, 8.13], [9.6, 5.29, 2.42], [7.75, 5.79, 10.43], [9.38, 3.47, 5.42], [1.42, 3.11, 4.26], [1.47, 8.58, 8.11], [10.08, 0.4, 4.61], [3.91, 8.27, 4.15], [5.94, 1.42, 8.99], [3.63, 2.23, 10.86], [5.85, 10.38, 6.23], [5.55, 7.14, 6.44]]}}, "density": {"method": "The volume that VASP's r²SCAN+rVV10 gave after the learned potential's quench.", "known_error": "It was 4% from the measured density (root mean square) in 45 oxide glasses and dense films.", "g_per_cm3": 5.63}, "thermal_conductivity": {"method": "Calculated by the harmonic theory of Allen and Feldman, in r²SCAN+rVV10 without spin, by our plane-wave PAW DFT code. That relaxed the cell's atoms again at its volume, to 0.003 eV/Å, and found its force constants by perturbation theory, at 500 eV and Γ. They were interpolated to 4×4×4 wavevectors, with the long-ranged forces of the Born charges. A mode's diffusivity sums its couplings to the others by the heat flux, and we gave that sum's delta function a Gaussian's standard deviation of 1.1 meV, which is four spacings of the lower half of the modes. The modes have Bose–Einstein statistics, and the structure is frozen at every temperature. Anharmonicity, the long free paths of sound waves, any electrons' heat and a film's interfaces are left out.", "known_error": "It usually reads low, and it failed its check on films. For about 55 bulk oxide glasses at room temperature, it gave a median 0.8 of the measured value, and 0.65 to 1.1 for eight in ten. About a quarter of those were measured as diffusivities, which we multiplied by our own heat capacities. For 19 oxide and nitride films the median was 0.8 too, but that range was 0.5 to 1.6, and it predicted the changes between one laboratory's films no better than assuming none. In–Zn and In–Ga–Zn oxides read 0.45 to 0.75, and no oxide of Hf or Zr could be checked. Other temperatures are nearly unchecked, and the cold values can be much lower still, as Si₃N₄'s was at 100 K.", "at_300_k_w_per_m_k": 0.799, "along_x_y_and_z_at_300_k_w_per_m_k": [0.796, 0.813, 0.79], "by_temperature_w_per_m_k": {"100 K": 0.399, "150 K": 0.554, "200 K": 0.663, "250 K": 0.742, "300 K": 0.799, "400 K": 0.875, "500 K": 0.918, "600 K": 0.945}}, "dielectric_response": {"method": "Perturbation theory in r²SCAN+rVV10 by our DFT code, on a shifted 2×2×2 mesh, with the ions' part from the harmonic modes at Γ. One soft mode can dominate that part in a cell.", "known_error": "These weren't themselves checked against measurements. In 356 oxide cells both constants were a median 2% above those of a method in VASP, whose static constant erred by about 25% against measured oxides. That one was 1.6 to 1.8 times too high for five of nine films with much La or Zr, and only 0.4 to 0.6 of the four highest measured constants, those of Nb₂O₅, SrTa₂O₆, LaLuO₃ and a bismuth borate.", "electronic_dielectric_constant": 4.66, "static_dielectric_constant": 22.2, "mean_born_charges_e": {"O": -2.56, "Ta": 6.69, "Ti": 4.88}}, "run_times": ["r²SCAN+rVV10 relaxation, perturbation theory with a field and Allen–Feldman sums in our DFT code (100 atoms): 555 s on 16 vCPUs (AMD EPYC)."]}